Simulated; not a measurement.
{"formula": "CuSe6Br2", "space_group": "P-1", "property": "orbital make-up of the electronic states", "method": {"name": "r²SCAN+rVV10, with Löwdin's projections of the states", "program": "our DFT code", "known_error": "In our tests on 61 crystals, our DFT code and VASP agreed within 0.05 eV on a centre and 1 point on a share nine times in ten, but another choice of orbitals often changes a share by 10 to 60% of itself, and typically moves a centre by 0.1 eV, or by 0.3 for an early metal's d and 0.7 for a metal's p."}, "notes": ["Our DFT code projects the states on free atoms' orbitals, made orthogonal by Löwdin's method, and our own script averages over energy, so counts and shares are approximate.", "A shell's centre is the mean energy of the middle 80% of its filled states, over all its element's atoms, and its marks are the means around their 10% and 90% points. Its count includes its share of the bonds, so a formally empty shell has one too.", "Energies are from the valence-band top, and states are counted down to −12 eV, or −17 for Se 4p and Br 4p. A shell may have gaps between its marks, so its centre is a mean and needn't be a level. Weight in a distant band can pull a mark far out, and the centre too.", "The shares of the highest filled and the lowest empty state are means over any states that are degenerate with them. Those within 0.3 eV can differ, since a flatter band nearby can outweigh that state.", "The rest of the states lies in shells that aren't named, such as most elements' outer s, or in no orbital, as between the atoms. Most metals' empty p shells aren't projected on, so their neighbours' counts and shares take in part of that weight.", "These states are calculated without spin–orbit coupling, which would split Br 4p and Se 4p.", "The remaining notes are on the crystal's structure and ground state.", "r²SCAN binds monovalent Cu in halides too weakly against divalent Cu and the metal, by 0.3 to 0.5 eV for each Cu atom in our tests against measurement. So it makes the real CuCl, CuBr and CuI unstable, and halides with less Cu too stable.", "Without a U, the gap in r²SCAN+rVV10 of a compound with moments on an open d shell can be several times too narrow.", "r²SCAN+rVV10 can choose the wrong magnetic order, or give one to a crystal that really has none."], "structure": {"cell": {"a": 4.142, "b": 7.721, "c": 7.976, "alpha": 66.62, "beta": 88.51, "gamma": 83.26}, "sites": [["Cu", "1a", 0, 0, 0], ["Se", "2i", 0.087, 0.5177, 0.7646], ["Se", "2i", 0.1517, 0.7265, 0.2827], ["Se", "2i", 0.1649, 0.2226, 0.4834], ["Br", "2i", 0.4319, 0.8519, 0.8693]], "relaxed_in": "r²SCAN+rVV10", "starting_structure": "a calculated one, made by putting other elements into a structure from the Materials Project or the Crystallography Open Database and relaxing it with the learned potential PET-OMat"}, "values": {"filled_shells": {"Cu 3d": {"electrons_per_atom": 9.5, "centre_eV": -2.54, "lower_mark_eV": -4.0, "upper_mark_eV": -1.3}, "Se 4p": {"electrons_per_atom": 4.0, "centre_eV": -3.19, "lower_mark_eV": null, "upper_mark_eV": -0.5}, "Br 4p": {"electrons_per_atom": 5.5, "centre_eV": -2.34, "lower_mark_eV": -4.5, "upper_mark_eV": -0.9}}, "shares_within_0.3_eV_of_the_valence_band_top_percent": {"Se 4p": 75, "Br 4p": 13, "Cu 3d": 8, "the rest": 4}, "shares_within_0.3_eV_of_the_conduction_band_bottom_percent": {"Se 4p": 39, "Cu 3d": 34, "Br 4p": 23, "the rest": 4}, "shares_of_the_highest_filled_state_percent": {"Se 4p": 88, "Br 4p": 7, "the rest": 5}, "shares_of_the_lowest_empty_state_percent": {"Se 4p": 38, "Cu 3d": 35, "Br 4p": 23, "the rest": 4}}, "ground_state": {"method": "r²SCAN+rVV10", "program": "our DFT code", "energy_above_hull_meV_per_atom": 9, "magnetic_order": "antiferromagnetic"}, "notes_on_the_results": {"notes": ["Part of Se 4p lies far down, among the s bands, which pull its lower mark down to −7.3 eV, so that isn't given as a value."]}, "run_times": {"this_property": ["Our DFT code, r²SCAN+rVV10 single point with density of states (18 atoms, 84 k-points, 392-point k-mesh for the density of states, spin-polarised): 2.1 min on 16 vCPUs (Intel Xeon)."]}}